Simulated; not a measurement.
{"formula": "Ru3Sn7", "space_group": "Im-3m", "property": "core-level shift in X-ray photoemission", "of": {"line": "Ru 3d", "reference": "ruthenium, in space group 194"}, "method": {"name": "r²SCAN without spin–orbit coupling, with a core electron lifted to the Fermi level on one atom in a supercell of 40 atoms, and the valence electrons relaxed (ΔSCF). Our own script subtracts the reference crystal's result", "program": "VASP 6.6.1", "known_error": "In our tests on 43 lines of metals it missed the measured shifts by 0.3 eV on average, and Pd's and Pt's in intermetallics were about 0.6 too high."}, "notes": ["A positive shift is a higher binding energy than the reference's. The initial-state part is from the level's depth in the ground state, and the screening part is positive where the hole is screened less well than in the reference. Satellites, vibrations and surfaces are left out.", "The level's depth is from the crystal's own cell, and the screening part from two runs of the supercell with the same settings, with the hole and without. There the hole's atom is a species of its own, and the others may have softer PAW files.", "The reference was calculated at its measured structure."], "structure": {"cell": {"a": 9.397}, "sites": [["Ru", "12e", 0.345, 0, 0], ["Sn", "12d", 0.25, 0, 0.5], ["Sn", "16f", 0.1606, 0.1606, 0.1606]], "relaxed_in": "r²SCAN", "starting_structure": "a measured one from the Crystallography Open Database"}, "values": {"binding_energy_from_the_fermi_level_eV": 278.94, "binding_energy_shift_eV": -1.06, "initial_state_part_eV": -1.33, "screening_part_eV": 0.27, "counted_from": "the Fermi level", "reference_counted_from": "the Fermi level"}, "ground_state": {"method": "r²SCAN", "program": "our DFT code", "energy_above_hull_meV_per_atom": 0, "magnetic_order": "none"}, "run_times": {"this_property": ["VASP, r²SCAN ground state with its core levels, 2 runs: 35 s (2 atoms, 9,216 k-points) and 4.8 min (20 atoms, 6×6×6 k-mesh) on 16 vCPUs (AMD EPYC).", "VASP, r²SCAN ΔSCF core-level binding energy from a ground state and a core-hole run, 2 runs: 4.4 min (40 atoms, 32 k-points) and 7.2 min (36 atoms, 4×4×4 k-mesh) on 16 vCPUs.", "Together these used 4.5 vCPU-hours.", "Its runs, timed or not, include those on its reference."]}}